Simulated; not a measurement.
{"formula": "CaRhBi3", "space_group": "Amm2", "property": "relaxed structure and formation energy", "method": {"name": "r²SCAN+rVV10", "program": "dft"}, "notes": ["A learned potential took the relaxation's first steps, and DFT finished it. No distortion of lower symmetry was looked for, except any that an order of spins or orbitals brings, so the crystal may be unstable against one.", "The values with spin–orbit coupling rest on a further run, with no atom moved. All the others leave it out. In our tests on four compounds of Pb, formation energies lay 0.12 eV per atom below measured enthalpies on average without the coupling, and 0.03 below with it.", "The hull is built from a list of measured and predicted phases of these elements, in the same method. Most of those were relaxed by a learned potential and then loosely by DFT, which in a few left the potential's cell as it was.", "In our tests the cohesive energies of 22 transition metals missed by 0.4 eV per atom on average, and a compound carries its elements' errors in proportion.", "Without spin–orbit coupling, which lowers free atoms of Tl, Pb, Bi and Po, the cohesive energy is too high.", "The states at the Fermi level are averaged over about 0.1 eV.", "A label such as Bi1 counts that element's sites, in the structure's order.", "The formation energy is relative to fcc Ca, fcc Rh and rhombohedral Bi.", "Our list of phases has no other structure of this formula, so none was compared."], "structure": {"cell": {"a": 4.504, "b": 4.897, "c": 12.392}, "sites": [["Ca", "2a", 0, 0, 0], ["Rh", "2a", 0, 0, 0.3336], ["Bi", "2a", 0, 0, 0.7285], ["Bi", "2b", 0.5, 0, 0.2024], ["Bi", "2b", 0.5, 0, 0.4676]], "relaxed_in": "r²SCAN+rVV10", "before_relaxation": {"source": "a calculated one from the Alexandria database", "space_group": "Amm2", "cell": {"a": 4.575, "b": 4.969, "c": 12.435}, "sites": [["Ca", "2a", 0, 0, 0], ["Rh", "2a", 0, 0, 0.337], ["Bi", "2a", 0, 0, 0.7294], ["Bi", "2b", 0.5, 0, 0.2052], ["Bi", "2b", 0.5, 0, 0.4727]]}}, "values": {"formation_energy_eV_per_atom": -0.392, "energy_above_hull_meV_per_atom": 121, "cohesive_energy_eV_per_atom": 3.53, "band_gap_eV": 0.0, "states_at_fermi_level_per_eV_per_atom": 0.49, "unenhanced_sommerfeld_coefficient_mJ_per_K2_per_mol_of_atoms": 1.15, "density_g_per_cm3": 9.35, "volume_Å3_per_atom": 27.34, "magnetic_order": "none", "formation_energy_with_spin_orbit_eV_per_atom": -0.368, "band_gap_with_spin_orbit_eV": 0.0, "states_at_fermi_level_with_spin_orbit_per_eV_per_atom": 0.5, "dimensions_of_bonding": 3, "is_polar": true, "nearest_neighbours_Å": {"Rh–Bi": 2.77, "Ca–Rh": 3.2}, "neighbours": {"Ca": "2 Rh at 3.20 Å and 9 Bi at 3.35 to 3.74 Å", "Rh": "6 Bi (2 at 2.77, 2 at 2.78 and 2 at 2.80 Å) and 2 Ca at 3.20 Å", "Bi1": "2 Rh at 2.77 Å (124° apart), 4 Bi at 3.34 Å and 3 Ca (1 at 3.36 and 2 at 3.74 Å)", "Bi2": "2 Rh at 2.78 Å (108° apart), 5 Bi (1 at 3.29 and 4 at 3.34 Å) and 2 Ca at 3.37 Å", "Bi3": "2 Rh at 2.80 Å (107° apart), 1 Bi at 3.29 Å and 4 Ca at 3.35 Å"}, "lowest_mixture_of_other_formulas": [{"formula": "RhBi2", "space_group": "P2_1/c", "share_of_atoms": 0.6, "formation_energy_eV_per_atom": -0.232, "structure_is_from": "the Materials Project"}, {"formula": "Ca11Bi10", "space_group": "I4/mmm", "share_of_atoms": 0.382, "formation_energy_eV_per_atom": -0.98, "structure_is_from": "the Materials Project"}, {"formula": "Bi", "share_of_atoms": 0.018}], "energy_above_that_mixture_meV_per_atom": 121}, "notes_on_the_results": {"notes": ["No lower state came from starting with parallel or opposed spins."], "on_the_method": {"known_error": "On compounds with a large volume per atom in our tests, it missed measured formation enthalpies by 0.06 eV per atom and volumes by 1.7% on average. Its competing phases and elements may have used any of our builds. Put on one zero, their energies agreed within 0.13 meV per atom in nine of ten, but about one magnetic run in fifty ended in another state."}}, "run_times": {"relaxation_and_ground_state": ["The learned potential PET-MAD, first guess at the structure, which DFT may not use (5 atoms): 12 s on 4 vCPUs (Intel Xeon).", "r²SCAN+rVV10 single point, 7 runs (5 atoms): from 6 s (288 k-points, light settings) to 21 s (640 k-points) on 4 vCPUs (AMD EPYC), summing to 76 s.", "r²SCAN+rVV10 single point, 4 runs (10 atoms, spin-polarised, light settings): from 5 s (120 k-points) to 10 s (128 k-points) on 16 vCPUs (AMD EPYC), summing to 31 s.", "r²SCAN+rVV10 relaxation (5 atoms, 256 k-points, 6 steps): 10 s on 16 vCPUs (AMD EPYC).", "r²SCAN+rVV10 single point with band energies (5 atoms, 336 k-points, bands at 268 k-points): 9 s on 16 vCPUs (Intel Xeon).", "r²SCAN+rVV10 single point with density of states (5 atoms, 189 k-points, 1,512-point k-mesh for the density of states): 13 s on 16 vCPUs (Intel Xeon).", "r²SCAN+rVV10+SOC single point with density of states (5 atoms, 189 k-points, 1,512-point k-mesh for the density of states): 20 s on 16 vCPUs (AMD EPYC).", "Together these used 28 vCPU-minutes."]}}